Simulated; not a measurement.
{"title": "an adsorbed ReCl₄ taking Cl from the terrace, and leaving as ReCl₅, on Re(0001) with 6 Cl on the cell's terrace", "sort": "a metal adatom's uptake of a ligand, and its desorption", "process": "chemical etching, by neutral molecules or atoms in a vacuum, with no ions, light or solvent", "equation": "*ReCl₄ + *Cl → ReCl₅(g)", "notation": "A star marks an atom or group that is bound to the metal, and (g) one molecule in the gas. The adatom is written with every ligand that touches it, whether or not that also touches the terrace.", "surface": "Re(0001), with one Re adatom as *ReCl₄, and 6 further Cl on the terrace in each cell (5.7 per nm²). A learned potential relaxed 240 arrangements, and DFT 3 of the lowest that have just those ligands on the adatom, a further Cl near it and a whole terrace. The lowest that kept those ligands and the terrace in DFT began the search for paths. But the energies count from a form that r²SCAN+rVV10 puts about 0.31 eV lower. It came from a later check, which compared the minima that DFT had already met with any new ones that a learned potential proposed and DFT relaxed, with the further Cl at any distance. Another may be lower still.", "series": [{"series": "A metal's adatom takes a ligand from the terrace and desorbs (the element that it takes: Cl; the atoms of that element that it already has: 4; its other ligands, which are O atoms: 0; the atoms of that element on the cell's terrace: 6)", "what_changes": "the metal and its face", "here": "Re on Re(0001)"}, {"series": "A metal's adatom takes a ligand from the terrace and desorbs (the metal and its face: Re on Re(0001); the element that it takes: Cl; its other ligands, which are O atoms: 0; the atoms of that element on the cell's terrace: 6)", "what_changes": "the atoms of that element that it already has", "here": 4}, {"series": "A metal's adatom takes a ligand from the terrace and desorbs (the metal and its face: Re on Re(0001); the element that it takes: Cl; the atoms of that element that it already has: 4; its other ligands, which are O atoms: 0)", "what_changes": "the atoms of that element on the cell's terrace", "here": 6}], "method": {"slab": "The slab was cut from the bulk crystal, with 4 atomic layers. The lowest 2 are held at the bulk's places. For this record DFT relaxed all but the 32 held atoms of the slab's 75 (Re₆₅Cl₁₀), in a periodic cell of 11.01 by 11.01 Å at 120° (1.05 nm²) that is 25 Å high.", "dft": "Plane-wave PAW DFT, with a cutoff of 510 eV (around which the plane waves fade out), a 3×3 mesh of k-points centred on Γ, Gaussian smearing of 0.2 eV and a dipole correction. Each gas is one molecule in a box, at the same cutoff. Structures were converged on r²SCAN+rVV10's own forces, to 0.03 eV/Å unless a doubt says otherwise, by our optimiser, in which a learned potential only chooses the next point. Each energy is then a single point with a search for lower electronic states, magnetic ones included. The values in rev-vdW-DF2 and RPBE are such single points on r²SCAN+rVV10's structures, and not those methods' own minima or saddles. RPBE has no dispersion term, so can put a state that dispersion binds, as it does a large adsorbed molecule, far too high.", "search": "Paths were searched with the potential PET-MAD (PET-MAD-S 1.6, learned from r²SCAN without spin), with D3(BJ) added. From 8 choices of reacting atoms it relaxed 448 poses with the bonds half made, tried to climb from 67 of them to saddles, and drove the bonds from 40 other starts, and found 46 paths, repeats included. The choices were of these sorts: with Cl pulled along the terrace; with Cl pulled off the terrace. 8 of the lowest paths were then tried in DFT. The record gives the lowest, preferring those without side reactions. Each saddle has a negative curvature in DFT, and was followed down on both sides. A lower path, or another reaction altogether, may exist. Beside those counts, a second search from 79 new starts, with another learned potential, offered DFT three further paths. The path leaves out a move of over 1 Å on the terrace. So a learned potential tried 97 hops, turns and uptakes, in search of a whole route, with any minima that the terrace's symmetry or an exchange of like atoms relates taken as one. DFT sized 2 routes, by a few steps of relaxation at new minima, and across the proposed modes of new saddles.", "zero_point_terms": "They are harmonic, from the vibrations of 9 atoms at and around the reacting bonds, with all the others held.", "warnings": "The optimiser's points go through the program's interface for dynamics, which can warn of a trajectory's energy whenever the search jumps to an unrelated structure. A real change of electronic state at a given structure shows against its single point, and is then listed as a doubt."}, "known_errors": ["This sort of step hasn't been checked against measurements. In a related check of 14 measured bonds of H, O, Cl and I atoms to metals, r²SCAN+rVV10 overbound by a mean 12% (28% in the four with a halogen), where RPBE erred by 5%.", "In 25 such steps whose site and path were searched again, from other seeds and harder, the barrier moved by a mean 0.09 eV (16%). It fell by 0.1 to 0.2 eV in four, and rose by 0.1 to 0.5 eV in six. ", "Energies are electronic ones, extrapolated to no smearing, with no zero-point, thermal or entropy terms and no spin–orbit coupling. They hold for this slab and coverage, and the slab's size wasn't varied for this case.", "The adatom stands for one that a step edge, an ion or earlier etching has supplied, and the cost of making it isn't included. Real metals often etch through a thicker reacted layer, or as dimers and trimers, which weren't calculated."], "doubts": ["The leaving molecule has an open shell, for which semilocal DFT without spin–orbit coupling is less sure. That bears only on the energies to the gas.", "Some of these results are doubtful; see the notes after them."], "reacting_bonds": {"mechanism_searched": "The adatom binds one more Cl, which may also stay bound to the terrace. The path ends at the adsorbed ReCl₅, if that has a minimum, and the desorption is then given only as an energy.", "bonds_to_form": ["Re65–Cl71"], "bonds_free_to_break_or_stay": ["Re49–Cl71", "Re53–Cl71", "Re52–Cl71"]}, "outcome": "Two saddles were found on the path. The step's largest rise is from the surface before the step to the products apart. The barrier's saddle is that of the approach across the terrace, with the new bond's atoms still 3.6 Å apart. The barrier counts from before a move of 1.7 Å to the path's start, whose own saddle wasn't located. At the path's end the new ligand is on 2 terrace atoms.", "values": [{"quantity": "barrier", "definition": "The energy of saddle 2 less that of the surface before the step. It's the path's largest rise from a minimum to a later saddle. The path itself starts 0.36 eV above the latter, and no saddle between those two was converged.", "eV": {"rev-vdW-DF2": 0.69, "RPBE": 0.76}, "zero_point_term_to_add_eV": {"r²SCAN+rVV10": -0.02}}, {"quantity": "reverse barrier", "definition": "The energy of saddle 2 less that of the path's end. It's the largest such rise on the way back from the path's end, from a minimum that has the new bond, and before any clearly lower one that lacks it.", "eV": {"r²SCAN+rVV10": 0.2, "rev-vdW-DF2": 0.19, "RPBE": 0.25}, "agreement": "The slab's 2 methods with dispersion span 0.01 eV, or 5% of r²SCAN+rVV10's value.", "zero_point_term_to_add_eV": {"r²SCAN+rVV10": -0.01}}, {"quantity": "largest rise", "definition": "Each method's own largest rise from one state to a later one, between the reactants and the products, among the states that it calculated. In r²SCAN+rVV10 it's from the surface before the step to the products apart.", "eV": {"r²SCAN+rVV10": 4.98, "rev-vdW-DF2": 4.51, "RPBE": 1.9}, "agreement": "The slab's 2 methods with dispersion span 0.47 eV, or 9% of r²SCAN+rVV10's value.", "zero_point_term_to_add_eV": {"r²SCAN+rVV10": -0.04}}, {"quantity": "reaction energy", "definition": "The energy of the products apart less that of the surface before the step. It's negative where the step releases energy. The surface after is the lowest of 3 relaxed forms.", "eV": {"r²SCAN+rVV10": 4.98, "rev-vdW-DF2": 4.51, "RPBE": 1.9}, "agreement": "The slab's 2 methods with dispersion agree on the sign, and span 0.47 eV, or 9% of r²SCAN+rVV10's value. RPBE, without dispersion, has the same sign as r²SCAN+rVV10.", "zero_point_term_to_add_eV": {"r²SCAN+rVV10": -0.04}}, {"quantity": "reaction energy before anything leaves", "definition": "The energy of the path's end less that of the surface before the step. The path's end may not be the adsorbed product's lowest form.", "eV": {"r²SCAN+rVV10": 0.64, "rev-vdW-DF2": 0.5, "RPBE": 0.51}, "agreement": "The slab's 2 methods with dispersion agree on the sign, and span 0.14 eV, or 22% of r²SCAN+rVV10's value. RPBE, without dispersion, has the same sign as r²SCAN+rVV10.", "zero_point_term_to_add_eV": {"r²SCAN+rVV10": 0.0}}, {"quantity": "desorption energy of what leaves", "definition": "The energy of the products apart less that of the path's end. It includes the surface's relaxation afterwards, and no barrier to it was searched for. The path's end may not be the adsorbed product's lowest form.", "eV": {"r²SCAN+rVV10": 4.33, "rev-vdW-DF2": 4.01, "RPBE": 1.38}, "agreement": "The slab's 2 methods with dispersion agree on the sign, and span 0.32 eV, or 7% of r²SCAN+rVV10's value. RPBE, without dispersion, has the same sign as r²SCAN+rVV10.", "zero_point_term_to_add_eV": {"r²SCAN+rVV10": -0.03}}, {"quantity": "reaction energy to the lowest adsorbed product found", "definition": "The energy of the lowest adsorbed product found, less that of the surface before the step. It came from a later check, which compared the minima that DFT had already met with any new ones that a learned potential proposed and DFT relaxed. No path to it is given. In it the adatom is on 2 terrace atoms, and has Cl at 2.34 Å (on 1 terrace atom), Cl at 2.34 Å (on 1 terrace atom), Cl at 2.37 Å (on 1 terrace atom), Cl at 2.39 Å (clear of the terrace) and Cl at 2.43 Å (on 1 terrace atom).", "eV": {"r²SCAN+rVV10": 0.01, "rev-vdW-DF2": -0.03, "RPBE": -0.19}, "agreement": "The slab's 2 methods with dispersion lie on both sides of zero, and span 0.04 eV."}, {"quantity": "desorption energy from the lowest adsorbed product found", "definition": "The energy of the products apart less that of this adsorbed product. No barrier to it was searched for.", "eV": {"r²SCAN+rVV10": 4.96, "rev-vdW-DF2": 4.54, "RPBE": 2.09}, "agreement": "The slab's 2 methods with dispersion agree on the sign, and span 0.42 eV, or 8% of r²SCAN+rVV10's value. RPBE, without dispersion, has the same sign as r²SCAN+rVV10."}], "notes": ["In the surface after the step the other adsorbed Cl atoms are in the lowest arrangement that was relaxed for this record, so the energies to the gas include their rearranging.", "No rate is given, since the barrier or the vibrations that were calculated don't support one."], "states": {"about": "All of these are r²SCAN+rVV10's, unless a key names another method. An atom's number is its place in the cell, and a bonded neighbour is any atom within about 1.3 times the sum of the covalent radii, which at a saddle can be a mere contact. Energies count from the surface before the step, with any arriving gas far away. An imaginary wavenumber is from DFT's curvature along a direction that the optimiser's model gave, so its size is a lower limit. Atoms' moments are Hirshfeld's. Where a molecule has no bound empty level, its LUMO is a state of its box. A d band's centre is taken from 10 eV below the Fermi level to 5 eV above. The dipole is the whole cell's, and is positive where its positive end is on top.", "in_order": [{"state": "the surface before the step", "is": "a minimum", "energy_eV": 0.0, "lengths_Å": {"Re65–Cl71": 4.02, "Re49–Cl71": 2.42, "Re53–Cl71": 3.64, "Re52–Cl71": 2.52}, "bonded_neighbours_Å": {"Re49": "Cl71 2.42, 9 Re at 2.57 to 2.81", "Re52": "Cl71 2.52, Cl72 2.54, 9 Re at 2.66 to 2.87", "Re53": "9 Re at 2.58 to 2.78, Cl74 2.58", "Re65": "Cl66 2.29, Cl67 2.32, Cl68 2.37, Cl69 2.37, Re54 2.52, Re50 2.52, Re55 3.09", "Cl71": "Re49 2.42, Re52 2.52, Re64 2.52"}, "bader_charges_e": {"Re49": 0.21, "Re52": 0.22, "Re53": 0.15, "Re65": 1.03, "Cl71": -0.51}, "moments_muB": {"cell": 0.48, "Re49": 0.0, "Re52": 0.0, "Re53": 0.01, "Re65": 0.32, "Cl71": 0.0}, "work_function_eV": 5.0, "d_band_centres_from_the_fermi_level_eV": {"Re49": -1.15, "Re52": -1.09, "Re53": -1.03, "Re65": -1.47}, "dipole_e_Å": 0.16}, {"state": "the path's start", "is": "a minimum", "energy_eV": 0.36, "lengths_Å": {"Re65–Cl71": 3.8, "Re49–Cl71": 2.77, "Re53–Cl71": 2.5, "Re52–Cl71": 2.46}, "other_bonds_since_the_reactants": "Re60–Cl74 and Re64–Cl70 formed, and Re53–Cl74, Re57–Cl70, Re60–Cl70 and Re64–Cl71 parted"}, {"state": "saddle 1", "is": "a saddle", "energy_eV": 0.83, "lengths_Å": {"Re65–Cl71": 3.66, "Re49–Cl71": 2.57, "Re53–Cl71": 2.54, "Re52–Cl71": 2.46}, "angles_deg": {"Re49–Cl71–Re65": 67, "Re53–Cl71–Re65": 87, "Re52–Cl71–Re65": 131}, "imaginary_wavenumber_per_cm": 27, "bonded_neighbours_Å": {"Re49": "9 Re at 2.54 to 2.81, Cl71 2.57", "Re52": "Cl71 2.46, Cl72 2.50, 9 Re at 2.66 to 2.92", "Re53": "Cl71 2.54, 9 Re at 2.59 to 2.83", "Re65": "Cl67 2.28, Cl66 2.29, Cl69 2.35, Cl68 2.51, Re54 2.49, Re50 2.56, Re55 2.92", "Cl71": "Re52 2.46, Re53 2.54, Re49 2.57"}, "bader_charges_e": {"Re49": 0.19, "Re52": 0.26, "Re53": 0.15, "Re65": 1.0, "Cl71": -0.51}, "work_function_eV": 5.21, "dipole_e_Å": 0.03, "other_bonds_since_the_reactants": "Re56–Cl72, Re59–Cl68, Re60–Cl74 and Re64–Cl70 formed, and Re53–Cl74, Re57–Cl70, Re59–Cl73, Re60–Cl70, Re63–Cl72 and Re64–Cl71 parted"}, {"state": "intermediate 1", "is": "a minimum", "lengths_Å": {"Re65–Cl71": 3.65, "Re49–Cl71": 2.54, "Re53–Cl71": 2.54, "Re52–Cl71": 2.5}, "other_bonds_since_the_reactants": "Re56–Cl72, Re58–Cl68, Re59–Cl68, Re60–Cl74 and Re64–Cl70 formed, and Re53–Cl74, Re57–Cl70, Re59–Cl73, Re60–Cl70, Re63–Cl72 and Re64–Cl71 parted"}, {"state": "saddle 2", "is": "a saddle", "lengths_Å": {"Re65–Cl71": 3.63, "Re49–Cl71": 2.53, "Re53–Cl71": 2.52, "Re52–Cl71": 2.6}, "angles_deg": {"Re49–Cl71–Re65": 67, "Re53–Cl71–Re65": 87, "Re52–Cl71–Re65": 129}, "imaginary_wavenumber_per_cm": 36, "bonded_neighbours_Å": {"Re49": "Cl71 2.53, 9 Re at 2.57 to 2.86", "Re52": "Cl71 2.60, Cl72 2.64, 9 Re at 2.62 to 2.88", "Re53": "Cl71 2.52, 9 Re at 2.58 to 2.83", "Re65": "Cl67 2.30, Cl66 2.31, Cl69 2.34, Cl68 2.54, Re54 2.47, Re50 2.58, Re55 2.81", "Cl71": "Re53 2.52, Re49 2.53, Re52 2.60"}, "bader_charges_e": {"Re49": 0.2, "Re52": 0.23, "Re53": 0.15, "Re65": 0.98, "Cl71": -0.52}, "work_function_eV": 5.3, "dipole_e_Å": -0.02, "other_bonds_since_the_reactants": "Re56–Cl72, Re58–Cl68, Re59–Cl68, Re60–Cl74 and Re64–Cl70 formed, and Re53–Cl74, Re57–Cl70, Re59–Cl73, Re60–Cl70, Re63–Cl72 and Re64–Cl71 parted"}, {"state": "the path's end", "is": "a minimum", "energy_eV": 0.64, "lengths_Å": {"Re65–Cl71": 2.54, "Re49–Cl71": 2.52, "Re53–Cl71": 2.79, "Re52–Cl71": 3.48}, "bonded_neighbours_Å": {"Re49": "Cl71 2.52, 9 Re at 2.60 to 2.81", "Re52": "9 Re at 2.56 to 2.80, Cl72 2.57", "Re53": "9 Re at 2.59 to 2.84, Cl71 2.79", "Re65": "Cl67 2.33, Cl69 2.35, Cl66 2.36, Cl68 2.47, Cl71 2.54, Re54 2.52, Re50 2.68, Re55 3.02", "Cl71": "Re49 2.52, Re65 2.54, Re53 2.79"}, "bader_charges_e": {"Re49": 0.2, "Re52": 0.18, "Re53": 0.09, "Re65": 1.12, "Cl71": -0.52}, "moments_muB": {"cell": 0.69, "Re49": 0.02, "Re52": 0.0, "Re53": 0.0, "Re65": 0.46, "Cl71": 0.02}, "work_function_eV": 5.62, "dipole_e_Å": -0.21, "other_bonds_since_the_reactants": "Re56–Cl72, Re58–Cl68, Re59–Cl68, Re60–Cl74 and Re64–Cl70 formed, and Re53–Cl74, Re57–Cl70, Re59–Cl73, Re60–Cl70, Re63–Cl72 and Re64–Cl71 parted"}, {"state": "the surface after the step", "is": "a minimum", "bonded_neighbours_Å": {"Re49": "9 Re at 2.59 to 2.79", "Re52": "Cl73 2.57, 9 Re at 2.63 to 2.75", "Re53": "Cl75 2.47, 9 Re at 2.60 to 2.79"}, "bader_charges_e": {"Re49": 0.0, "Re52": 0.1, "Re53": 0.13}, "work_function_eV": 4.67, "dipole_e_Å": 0.37}, {"state": "the leaving gas", "is": "a molecule of ReCl₅", "lengths_Å": {"Re65–Cl71": 2.31}, "bonded_neighbours_Å": {"Re65": "Cl68 2.20, Cl66 2.20, Cl69 2.20, Cl71 2.31, Cl67 2.31", "Cl71": "Re65 2.31"}, "bader_charges_e": {"Re65": 1.95, "Cl71": -0.46}, "moments_muB": {"molecule": 2.0, "Re65": 1.39, "Cl67": 0.21, "Cl71": 0.21}, "homo_lumo_gap_eV": {"r²SCAN+rVV10": 1.39}}]}, "structures": {"about": "Positions in Å of the reacting groups and the atoms that hold them, with the vacuum along +z. The minima and saddles are r²SCAN+rVV10's. The slab is periodic in its plane, so two bonded atoms may be printed a cell apart.", "the path's start": "Re49 1.40 0.80 12.58; Re50 -0.05 3.15 12.81; Re52 2.82 -1.51 12.75; Re53 4.10 0.77 12.57; Re54 2.82 3.17 12.83; Re55 1.37 5.59 12.67; Re58 5.53 3.17 12.52; Re59 4.11 5.56 12.50; Re65 1.35 3.41 14.88; Cl66 1.32 1.99 16.66; Cl67 1.37 5.67 15.24; Cl68 3.71 3.34 15.15; Cl69 -1.01 3.37 15.10; Cl71 3.01 -0.01 14.69", "saddle 1": "Re49 1.42 0.76 12.57; Re50 -0.06 3.14 12.81; Re52 2.84 -1.54 12.80; Re53 4.09 0.80 12.58; Re54 2.76 3.15 12.64; Re55 1.39 5.59 12.69; Re58 5.54 3.17 12.69; Re59 4.11 5.54 12.49; Re65 1.53 3.54 14.77; Cl66 1.92 2.36 16.70; Cl67 1.48 5.78 15.23; Cl68 4.01 3.95 14.71; Cl69 -0.76 3.27 15.18; Cl71 2.78 0.10 14.64", "saddle 2": "Re49 1.43 0.78 12.60; Re50 -0.07 3.15 12.77; Re52 2.79 -1.54 12.67; Re53 4.09 0.79 12.59; Re54 2.78 3.14 12.60; Re55 1.42 5.58 12.74; Re58 5.54 3.17 12.72; Re59 4.12 5.56 12.49; Re65 1.57 3.58 14.71; Cl66 2.03 2.56 16.74; Cl67 1.56 5.81 15.28; Cl68 4.07 4.04 14.65; Cl69 -0.70 3.25 15.17; Cl71 2.78 0.15 14.64", "the path's end": "Re49 1.44 0.79 12.60; Re50 -0.08 3.14 12.80; Re52 2.77 -1.60 12.54; Re53 4.08 0.81 12.60; Re54 2.81 3.17 12.53; Re55 1.40 5.55 12.71; Re58 5.54 3.16 12.76; Re59 4.11 5.57 12.50; Re65 1.71 3.37 14.78; Cl66 2.08 3.17 17.11; Cl67 1.37 5.65 15.16; Cl68 4.10 4.02 14.67; Cl69 -0.58 3.04 15.19; Cl71 2.50 0.96 14.89"}, "notes_on_the_results": {"doubts": ["The single point of the surface before the step has a force of 0.14 eV/Å, where the run that made its structure had 0.02. That run had no spin, and the single point has moments.", "The single point of the path's end has a force of 0.20 eV/Å, where the run that made its structure had 0.03. That run had no spin, and the single point has moments."]}, "run_times": ["search for an adatom's site with the learned potential PET-MAD and D3(BJ), 2 runs (75 atoms): 799 to 903 s each on 16 vCPUs (AMD EPYC).", "r²SCAN+rVV10 relaxation, with the learned potential PET-MAD choosing the steps, 10 runs (69 to 75 atoms): 187 to 866 s each on 16 vCPUs (AMD EPYC, AMD EPYC 9755, Intel Xeon).", "r²SCAN+rVV10 single point, with a search for lower electronic states, 13 runs (69 to 75 atoms): 624 to 2,192 s each on 16 vCPUs (AMD EPYC, AMD EPYC 9755, Intel Xeon, Intel Xeon 6975P-C).", "r²SCAN+rVV10 relaxations of a molecule in the DFT code, from several shapes and spins (6 atoms): 1,127 s on 8 vCPUs (Intel Xeon).", "starts for a second search with the learned potential PET-MAD and D3(BJ), 2 runs (75 atoms): 454 to 469 s each on 8 vCPUs (AMD EPYC).", "searches for saddles and their ends with a learned potential, and not DFT, 7 runs (75 atoms): 30 to 144 s each on one shared H100.", "single points on a second search's paths with the learned potential PET-MAD and D3(BJ), 2 runs (75 atoms): 86 to 89 s each on 4 vCPUs (AMD EPYC).", "search for the step's paths with the learned potential PET-MAD and D3(BJ), 2 runs (75 atoms): 2,118 to 3,338 s each on 16 vCPUs (AMD EPYC, Intel Xeon).", "r²SCAN+rVV10 search for saddles and their ends in the DFT code, with the learned potential PET-MAD choosing the steps (75 atoms): 15,965 s on 16 vCPUs (Intel Xeon).", "relaxations with the learned potential PET-MAD and D3(BJ) (69 atoms): 470 s on 8 vCPUs (AMD EPYC).", "r²SCAN+rVV10 relaxation of a molecule in the DFT code, with the learned potential PET-MAD choosing the steps, 2 runs (6 atoms): 83 to 138 s each on 8 vCPUs (Intel Xeon).", "r²SCAN+rVV10 single point of a molecule in the DFT code, with a search for lower electronic states, 2 runs (6 atoms): 61 to 91 s each on 8 vCPUs (Intel Xeon).", "rev-vdW-DF2 single point of a molecule in the DFT code, with a search for lower electronic states (6 atoms): 91 s on 8 vCPUs (Intel Xeon).", "RPBE single point of a molecule in the DFT code, with a search for lower electronic states (6 atoms): 29 s on 8 vCPUs (AMD EPYC).", "rev-vdW-DF2 single point, with a search for lower electronic states, 2 runs (75 atoms): 278 to 497 s each on 32 vCPUs (AMD EPYC 9755).", "RPBE single point, with a search for lower electronic states, 2 runs (75 atoms): 226 to 269 s each on 32 vCPUs (AMD EPYC 9755, Intel Xeon 6975P-C).", "rev-vdW-DF2 single points on 4 structures in the DFT code, with a search for lower electronic states (75 atoms): 756 s on 32 vCPUs (Intel Xeon).", "RPBE single points on 4 structures in the DFT code, with a search for lower electronic states (75 atoms): 866 s on 32 vCPUs (Intel Xeon).", "r²SCAN+rVV10 force constants by finite differences in the DFT code, 5 runs (69 to 75 atoms): 511 to 3,337 s each on 16 vCPUs (AMD EPYC, AMD EPYC 9755, Intel Xeon).", "r²SCAN+rVV10 force constants by finite differences in the DFT code (6 atoms): 271 s on 8 vCPUs (AMD EPYC).", "r²SCAN+rVV10 relaxation, with the learned potential PET-MAD choosing the steps, 4 runs (75 atoms): 674 to 1,512 s each on 32 vCPUs (AMD EPYC 9755, Intel Xeon 6975P-C).", "r²SCAN+rVV10 single point, with a search for lower electronic states, 4 runs (75 atoms): 400 to 764 s each on 32 vCPUs (AMD EPYC 9755, Intel Xeon 6975P-C).", "relaxations with a learned potential, and not DFT (75 atoms): 1 s on one shared H100.", "r²SCAN+rVV10 rough relaxation of a proposed saddle across its mode in the DFT code, with the learned potential PET-MAD choosing the steps, 6 runs (75 atoms): 179 to 374 s each on 16 vCPUs (AMD EPYC 9755).", "r²SCAN+rVV10 rough relaxation of a proposed minimum in the DFT code, with the learned potential PET-MAD choosing the steps, 5 runs (75 atoms): 176 to 578 s each on 16 vCPUs (AMD EPYC 9755)."]}